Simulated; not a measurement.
{"formula": "Sc2ZrIr", "space_group": "Pnma", "property": "optical response and colour of a metal", "method": {"name": "r²SCAN", "program": "dft", "known_error": "In our tests on 21 metals, its reflectance near 633 nm missed the measured one by 4 percentage points in the median, but by 19 to 28 in copper, TiN and AuAl₂, and in an earlier test by 38 in VN."}, "notes": ["The spectrum is that of independent particles, without local fields or spin–orbit coupling. The free electrons' damping isn't calculated, but taken as 0.1 eV. The transitions between bands are smeared by 0.1 eV, and their lifetimes, which would smooth peaks and dips, are left out.", "A reflectance is a flat surface's at normal incidence, and the colour is that of its mirror reflection in daylight. They and ε are means over polarisations. The film is free-standing and has that mean ε, and the sunlight is AM1.5G. The sphere is far smaller than the wavelength, and a value for a range is a mean over photon energy. The dip is the lowest clear local minimum from 390 to 750 nm, and its place is only rough.", "The lowest plasmon is taken as the first energy at which ε₁ rises through zero with an ε₂ under 2, or under 5 if that zero is sharp. The strongest peak of energy loss can lie far higher. Over 8 eV ε₁ often grazes zero, so the plasmon can be many eV wide, and another zero could have counted. Its energy hasn't been tested against measurement."], "values": {"unscreened_plasma_energy_of_free_electrons_eV": 2.21, "least_unscreened_plasma_energy_over_polarisations_eV": 1.79, "polarisation_of_plasmon_and_onset": "along a", "lowest_plasmon_eV": 14.55, "interband_onset_eV": null, "reflectance_percent": {"450 nm": 43, "550 nm": 50, "633 nm": 54, "650 nm": 54}, "permittivity_at_633_nm": {"ε1": -1.3, "ε2": 19}, "dip_in_reflectance": {"wavelength_nm": 430, "reflectance_percent": 41}, "interband_ε2": {"0.5 eV": 63, "0.75 eV": 38, "1 eV": 31, "1.25 eV": 30, "1.5 eV": 25, "2 eV": 18, "3 eV": 12, "5 eV": 7.9}, "plasmonic_quality_−ε1/ε2_at_633_nm": 0.07, "colour_CIELAB": {"L*": 76, "a*": 1, "b*": 7, "C*": 7}, "sunlight_absorbed_by_an_opaque_piece_percent": 46, "daylight_through_a_10_nm_film_percent": 28, "width_of_hyperbolic_range_eV": 0.0, "absorption_of_a_small_sphere_in_water_um2_per_um3": {"400 to 700 nm": 17, "700 to 1350 nm": 5.1}, "mean_interband_ε2_from_800_to_2500_nm": 35}, "structure": {"cell": {"a": 6.649, "b": 8.769, "c": 5.944}, "sites": [["Sc", "8d", 0.1785, 0.059, 0.1767], ["Zr", "4c", 0.0275, 0.25, 0.6134], ["Ir", "4c", 0.3888, 0.25, 0.4633]], "relaxed_in": "r²SCAN", "starting_structure": "a calculated one from the Alexandria database"}, "ground_state": {"method": "r²SCAN", "program": "dft", "energy_above_hull_meV_per_atom": 78, "magnetic_order": "none"}, "notes_on_the_results": {"notes": ["The free electrons' plasma energy is 2.21 eV (2.8 along a, 1.8 along b and 1.8 along c). The plasmon is given for light polarised along a, where the crystal conducts best. That polarisation's ε₁ first rises through zero at 1.02 eV, but with an ε₂ of 35 that is too damped to count as a plasmon. The lowest zero that is sharp, or has little loss, is the plasmon at 14.55 eV.", "For light polarised along a, the ε₂ of the transitions between bands is already over 1 at 0.3 eV, the lowest energy that is looked at, so no onset is given. A clear window, in which it stays under 1 just above the plasmon, is looked for only where the plasmon lies under 5 eV.", "At 633 nm, by axis, ε is −4.8 + 23i along a, 0.84 + 16i along b and 0.08 + 19i along c. Depending on the polarisation, it reflects 60% along a, 49% along b and 52% along c, a contrast of 11 points.", "The absorption of a small sphere of it in water has no strong, clear peak between 0.5 and 5 eV, but rises to 68 μm² per μm³ by 5 eV. The sphere's plasmon needs ε₁ near −3.5 and a small ε₂.", "From 1.64 eV to 2.74 eV, ε₁ is negative for one polarisation and positive for another, and that is the widest of several such stretches. But to count as hyperbolic it has to be larger in size than ε₂ in both, and no such range is 0.05 eV wide. Within that stretch it comes nearest at 2.36 eV, where ε is −1.9 + 14i along a, 0.42 + 13i along b and 1.9 + 15i along c."]}, "run_times": {"this_property": ["r²SCAN single point with independent-particle optics (16 atoms, 180 k-points, 90-point k-mesh for the optics, 282 bands, k·p interpolation between the k-points): 77 s on 16 vCPUs (Intel Xeon)."]}}